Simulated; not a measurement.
{"formula": "LaTe2O5Br", "space_group": "I4/mmm", "property": "refractive index and optical absorption", "method": {"name": "r²SCAN+rVV10 by independent particles, moved to HSE06's gap, without excitons, local fields, phonons or spin–orbit coupling", "program": "dft", "known_error": "In our tests on 54 crystals with direct gaps over 1.2 eV, it missed the refractive index measured below the gap by 3% on average, while Abbe numbers were about a quarter too high, and absorption near the edge was often only half the measured."}, "notes": ["Local fields would lower the index and the absorption most for light polarised perpendicular to its layers. In our tests on four layered semiconductors, that index less the one within the layers was 0.2 to 0.6 too high, so a large birefringence may be half the real one, and a small one many times too small or of the wrong sign. If p, d or f levels of Te form a band edge, spin–orbit coupling mixes them, which can brighten a weak or forbidden transition, though not one that parity forbids, and can shrink the spread between polarisations. r²SCAN+rVV10 misplaces the f levels of La, so the transitions from or to them are unreliable.", "The onsets share the error of HSE06's gap. In our tests on 150 semiconductors to which it gave 1 to 4 eV, HSE06 missed the measured gap by 0.3 eV on average, and was up to about 1 eV too narrow in ionic ones.", "Coordinates of k are in the reciprocal axes of the conventional cell.", "The remaining notes are on the crystal's structure and ground state.", "The gap in r²SCAN+rVV10 is typically 20 to 30% too narrow, by our tests.", "With spin–orbit coupling a gap in r²SCAN+rVV10 is usually too narrow, so it needn't be nearer the real one than the gap without."], "caution": "Some of these results are doubtful; see the notes after them.", "values": {"refractive_index_at_long_wavelengths": 2.37, "electronic_permittivity": 5.64, "refractive_index_at_589_nm": 2.48, "refractive_index_at_589_nm_by_polarisation": {"across c": 2.56, "along c": 2.32}, "birefringence_at_long_wavelengths": 0.203, "birefringence_at_589_nm": 0.233, "abbe_number": 17, "onset_of_direct_absorption_at_1_per_μm_eV": 3.55, "onset_above_band_gap_eV": 0.08, "onset_of_direct_absorption_at_10_per_μm_eV": 3.96, "direct_absorption_at_589_nm_per_μm": 0, "efficiency_of_an_ideal_solar_cell_0.5_μm_thick_by_direct_absorption_percent": 0.9}, "structure": {"cell": {"a": 5.41, "c": 18.798}, "sites": [["La", "4d", 0, 0.5, 0.25], ["Te", "4e", 0, 0, 0.1039], ["Te", "4e", 0, 0, 0.3738], ["Br", "4c", 0, 0.5, 0], ["O", "4e", 0, 0, 0.2711], ["O", "16m", 0.2328, 0.2328, 0.1549]], "relaxed_in": "r²SCAN+rVV10", "starting_structure": "a guess, made by putting other elements into another crystal's structure, and relaxing or resizing it with learned potentials"}, "ground_state": {"method": "r²SCAN+rVV10", "program": "dft", "energy_above_hull_meV_per_atom": 0, "magnetic_order": "none"}, "notes_on_the_results": {"notes": ["Every transition is moved up by 0.64 eV, which makes the least direct gap 3.50 eV, as in HSE06. The band gap in HSE06 is 3.47 eV, and without phonons nothing is absorbed between the two.", "The transition across r²SCAN+rVV10's least direct gap, at a point near k = (0.43, 0, 0), is weak: its Kane energy 2|p|²/m is 0.44 eV, as a mean over polarisations (0.66 across c and 0.00 along c). The first transition at that point whose mean Kane energy is 1 eV or more lies 0.52 eV higher.", "Some polarisation reaches 1 per μm at 3.53 eV, and at 3.69 eV all of them do, a spread of 0.17 eV. By axis, it is first reached at 3.53 eV across c and 3.69 eV along c. In between, the strongest absorption falls back to 1.5 per μm, at 3.69 eV.", "Up to 11 eV, the mean ε₂, smoothed by 0.1 eV, has peaks of 8.1 at 4.8 eV and 8.0 at 6.7 eV.", "Spin–orbit coupling, which is left out, narrows the least direct gap by 0.09 eV, and may move the onsets by as much."]}, "run_times": {"this_property": ["HSE06 single point with band energies (18 atoms, 75 k-points, bands at 8 k-points): 1.8 min on 16 vCPUs (Intel Xeon).", "r²SCAN+rVV10 single point with independent-particle optics (18 atoms, 75 k-points, 162 bands, k·p interpolation between the k-points): 2.1 min on 4 vCPUs (Intel Xeon).", "r²SCAN+rVV10 single point with independent-particle optics (18 atoms, 75 k-points, 1 k-point for the optics, 54 empty bands): 29 s on 4 vCPUs (Intel Xeon).", "Together these used 38 vCPU-minutes."]}}